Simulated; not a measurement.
{"formula": "CaIr3Si2", "space_group": "P6/mmm", "property": "Bader charges", "method": {"name": "r²SCAN, with Bader's analysis of the density", "program": "our DFT code", "known_error": "In our tests on over 100 crystals, our DFT code's and VASP's mean charges of an element differed by 0.01 e in the median, and by about 0.3 e at most, in perchlorates, where our DFT code's match a calculation with all the electrons."}, "notes": ["A Bader charge is not an oxidation state: in a salt it's usually smaller, and in an alloy it also counts how the atoms share the space.", "Our own script averages the atoms' charges, and gives any maximum of the density on a bond between two like atoms of a non-metal or metalloid to those atoms.", "Electrons between the atoms, as in an electride, count as an atom's unless the density has a maximum there.", "The values leave out spin–orbit coupling."], "values": {"mean_charges_e": {"Ca": 1.47, "Ir": -1.24, "Si": 1.12}, "mean_basin_volumes_Å3": {"Ca": 12.9, "Ir": 21.7, "Si": 9.9}}, "structure": {"cell": {"a": 5.59, "c": 3.61}, "sites": [["Ca", "1a", 0, 0, 0], ["Ir", "3g", 0.5, 0, 0.5], ["Si", "2c", "1/3", "2/3", 0]], "relaxed_in": "r²SCAN", "starting_structure": "a calculated one from the Alexandria database"}, "ground_state": {"method": "r²SCAN", "program": "our DFT code", "energy_above_hull_meV_per_atom": 62, "magnetic_order": "none"}, "run_times": {"this_property": ["Our DFT code, r²SCAN single point with Bader charges (6 atoms, 1,134 k-points): 27 s on 4 vCPUs (AMD EPYC)."]}}